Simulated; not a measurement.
{"formula": "Y11Mg9Zn4", "space_group": "Cmmm", "property": "electric field gradients and quadrupole couplings", "method": {"name": "r²SCAN", "program": "dft", "known_error": "In our tests on 74 crystals, none a known magnet or with a U, 83 quadrupole couplings lay typically 10% from the measured ones, but small ones can be far off, and in four salts with nearly degenerate d orbitals Fe's Mössbauer splittings were mostly 1.6 to 3 times too large."}, "notes": ["The gradients are for atoms at rest. Vzz is the tensor's principal value of largest size. A coupling is the size of eQVzz/h, for the isotope's tabulated quadrupole moment Q (Stone, IAEA, INDC(NDS)-0833, 2021). A site's number counts its element's sites in the structure's order.", "The gradients are those of the magnetic state, whose order, uneven filling of the orbitals or slight distortion can give a site a gradient or an asymmetry that the structure's symmetry forbids. Where it makes a site's atoms differ, the largest is given. An NQR line leaves out the hyperfine field of that order, which would split it."], "caution": "Some of these results are doubtful; see the notes after them.", "structure": {"cell": {"a": 14.802, "b": 22.305, "c": 3.769}, "sites": [["Y", "2a", 0, 0, 0], ["Y", "4g", 0.2954, 0, 0], ["Y", "4i", 0, 0.1599, 0], ["Y", "4i", 0, 0.3638, 0], ["Y", "8p", 0.2463, 0.1691, 0], ["Mg", "2c", 0.5, 0, 0.5], ["Mg", "8q", 0.1089, 0.2585, 0.5], ["Mg", "8q", 0.141, 0.0733, 0.5], ["Zn", "8q", 0.1448, 0.4036, 0.5]], "relaxed_in": "r²SCAN", "starting_structure": "a calculated one from the Alexandria database"}, "values": {"sites": {"Y1": {"Vzz_1e21_V_per_m2": 4.23, "asymmetry": 0.83}, "Y2": {"Vzz_1e21_V_per_m2": 4.47, "asymmetry": 0.73}, "Y3": {"Vzz_1e21_V_per_m2": -1.43, "asymmetry": 0.06}, "Y4": {"Vzz_1e21_V_per_m2": 5.28, "asymmetry": 0.45}, "Y5": {"Vzz_1e21_V_per_m2": 2.86, "asymmetry": 0.73}, "Mg1": {"Vzz_1e21_V_per_m2": 1.51, "asymmetry": 0.06, "isotope": "25Mg", "quadrupole_coupling_size_MHz": 7.27, "highest_NQR_line_MHz": 2.18}, "Mg2": {"Vzz_1e21_V_per_m2": 0.18, "asymmetry": 0.19, "isotope": "25Mg", "quadrupole_coupling_size_MHz": 0.873, "highest_NQR_line_MHz": 0.26}, "Mg3": {"Vzz_1e21_V_per_m2": -0.18, "asymmetry": 0.81, "isotope": "25Mg", "quadrupole_coupling_size_MHz": 0.872, "highest_NQR_line_MHz": 0.238}, "Zn": {"Vzz_1e21_V_per_m2": -1.85, "asymmetry": 0.42, "Vzz_axis": "at 83° to its shortest bond (to Y)", "isotope": "67Zn", "quadrupole_coupling_size_MHz": 5.45, "highest_NQR_line_MHz": 1.58}}}, "ground_state": {"method": "r²SCAN", "program": "dft", "energy_above_hull_meV_per_atom": 16, "magnetic_order": "ferromagnetic"}, "notes_on_the_results": {"notes": ["At Y1, Y2, Y3, Y4, Y5, Mg1, Mg2 and Mg3, a coarser mesh of k-points may change the gradient by up to a quarter, or by 0.04 × 10²¹ V/m² where it is small.", "Where the asymmetry is near 1, Vzz's sign and axis say little.", "The remaining notes are on the crystal's structure and ground state.", "DFT often gives a metal weak moments that the real one lacks, so this one's may not be real."]}, "run_times": {"this_property": ["r²SCAN single point with electric field gradients, 2 runs (24 atoms, spin-polarised): 2.4 min (168 k-points) and 6.2 min (288 k-points) on 16 vCPUs (Intel Xeon)."]}}